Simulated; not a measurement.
{"material": "amorphous SiO₂/largely crystalline HfO₂ with an oxide layer of 75% Dy and 25% Sn", "family": "dipole layers between amorphous silica and largely crystalline hafnia", "design": {"dopant": "Dy", "codopant": "Sn", "share": 25}, "added_cations_1e14_per_cm2": {"Dy": 5.44, "Sn": 1.81}, "method": "Learned potentials made this structure. NEP89 quenched the two films, and PET-MAD relaxed them, and then, with every mass set to 25 u, melted the middle of the stack at 5000 K, held it at 3200 K for 4.5 ps, cooled it to 1400 K in 9 ps and then to 100 K, and relaxed it. r²SCAN in our DFT code at 500 eV (PAW, Γ point, dipole correction) then relaxed it for up to 12 steps, towards 0.12 eV/Å. Atoms tagged 0 stayed where the potentials put them, and those tagged 2 moved as one body. The undoped stacks' and crystalline oxides' values were calculated beforehand in our DFT code, with the same PAW files. A threshold shift is the vacuum step of a blank, which is the same stack with a layer of HfO₂, less this stack's. The learned potential is poor for open 4f shells, so it melted Y in place of Dy, and only the DFT relaxation tells the two apart. There Dy is trivalent, with its 4f electrons held in the core, so their levels are left out of the gap.", "check_against_measurements": "This method missed its check: for six elements, differences between mean shifts were 0.32 V off, where 0.25 was allowed and predicting no change gives 0.44. That supports a large change's direction, and not its size. The other quantities are unchecked. Measured with Dy alone, in other stacks: about −0.25 V from a 1 nm cap, of which an unknown share reached the interface (Van Elshocht et al., Journal of Vacuum Science and Technology B 27, 209, 2009). No measured shift was compared for Sn.", "limits": "There is no silicon channel, gate metal or fixed charge, and the layer was put at the interface by hand. The potentials have no explicit long-range electrostatics. PET-MAD's energies favour large dipoles more than r²SCAN's do, so it probably exaggerates differences between layers. The slab's free faces can set its gap. The melt's height is fixed by an assumed volume for each oxide, which the added thickness mostly repeats.", "note": "This is one small glass. Its step scatters from glass to glass by 0.6 to 1.2 V, depending on the layer, so only the mean of many is a prediction. A state's shares are as our DFT code divides it among the atoms, and another division would give other shares.", "caution": "Some of these results are doubtful; see the notes after them.", "zero_of_the_shifts": "The blank only adds HfO₂ to HfO₂, which should shift nothing, yet its vacuum step lies 0.26 ± 0.05 V from that of the stack with no layer, for an unknown cause. So the zero of these shifts is unsure by about that much, and those from the blank were mostly more negative than the measured ones. This layer's mean shift is negative from the blank and positive from the stack with no layer, so the calculation doesn't show which way it moves a threshold.", "threshold_shift_of_all_cells_V": {"mean": -0.245, "standard_error": 0.073, "cells": 123, "mean_from_the_stack_with_no_layer": 0.01}, "r2SCAN": {"vacuum_step_hafnia_less_silica_eV": -1.833, "slab_gap_eV": 3.62, "highest_filled_state_shares": {"O": 0.94, "Si": 0.01, "Hf": 0.02, "Dy": 0.03, "Sn": 0.0}, "lowest_empty_state_shares": {"O": 0.58, "Si": 0.02, "Hf": 0.06, "Dy": 0.04, "Sn": 0.3}, "threshold_shift_V": 0.543, "largest_force_left_eV_per_angstrom": 0.288, "dopants": {"Dy": {"effective_coordination_number": 5.23, "oxygen_bond_angstrom": 2.276, "share_of_its_oxygens_on_Si": 0.3, "share_of_its_oxygens_on_Hf": 0.7}, "Sn": {"effective_coordination_number": 4.4, "oxygen_bond_angstrom": 1.991, "share_of_its_oxygens_on_Si": 0.44, "share_of_its_oxygens_on_Hf": 0.44}}, "Si_O_Si_bridges": 40, "oxygens_on_one_Si": 17, "O_O_bonds": 0}, "structure_from_the_learned_potentials": {"cell_angstrom": [10.5, 10.5, 29.0], "elements": "O Si O Si O O O Si Si Si Si O O O O O O O Si O O O O O O O O Si Si O O O Si Si Si Si O O O O O Si O Si Si O O Si O O O Si Si Si O O Si O O O O O O O O O O Si Si O O Si O O O Hf Hf O O O O Hf Hf O O Hf O O O Hf Hf O Hf O O O O O O Hf Hf Hf O Hf Hf O O O O O O O O O Hf Hf Hf O O O O Hf Hf O O O Hf O O Hf O Hf Hf O Hf O O O O Hf O O O O O O O Dy Dy O O O Sn O O Dy Dy O Sn Dy O O O Dy O", "tags": "000111001000100001110011001000101100001100001110000111111100111110111110122111221122221221111121112222111211111111122221222222111121212122122222111111111111111111111", "positions_angstrom": [[5.39, 8.342, 5.746], [2.246, 3.444, 5.83], [2.34, 6.485, 7.814], [2.789, 9.498, 10.921], [9.013, 5.497, 10.336], [0.382, 7.835, 15.995], [1.194, 2.421, 5.112], [0.856, 8.887, 6.328], [7.838, 4.474, 9.991], [4.861, 2.137, 6.444], [2.404, 6.354, 6.185], [0.125, 1.775, 7.437], [9.618, 9.299, 10.436], [1.341, 10.381, 5.891], [5.27, 7.155, 8.062], [6.27, 3.005, 6.456], [5.158, 4.375, 8.305], [3.624, 3.141, 10.272], [2.7, 1.882, 10.778], [0.654, 5.605, 17.966], [3.773, 2.955, 5.537], [7.704, 4.504, 8.34], [10.314, 8.853, 13.101], [4.965, 6.566, 12.179], [3.962, 6.274, 5.816], [1.108, 8.76, 7.926], [2.574, 8.337, 9.816], [6.443, 4.4, 7.309], [5.823, 9.786, 6.36], [7.312, 9.922, 5.771], [7.599, 0.343, 10.143], [1.628, 7.661, 5.59], [4.692, 5.595, 16.251], [7.199, 1.763, 10.758], [0.986, 2.712, 8.417], [5.941, 8.342, 8.917], [6.418, 5.698, 6.317], [5.719, 9.681, 7.988], [3.485, 0.447, 10.566], [1.383, 10.012, 11.495], [4.353, 1.982, 7.996], [0.433, 1.247, 5.934], [5.031, 0.62, 5.886], [8.786, 10.09, 6.324], [10.313, 9.888, 11.798], [5.355, 8.499, 10.402], [3.58, 8.836, 12.174], [1.553, 7.498, 8.828], [9.752, 8.802, 6.06], [9.444, 0.815, 5.472], [1.853, 4.984, 5.495], [6.097, 5.386, 12.349], [0.064, 5.069, 10.229], [5.037, 8.159, 11.965], [9.77, 0.831, 12.238], [2.318, 2.204, 12.342], [7.426, 7.332, 19.14], [6.045, 2.394, 9.849], [0.121, 3.906, 9.065], [8.699, 10.322, 7.939], [7.562, 8.307, 9.137], [6.56, 5.031, 10.811], [5.463, 4.105, 13.037], [0.722, 6.499, 9.768], [1.47, 1.848, 9.707], [2.088, 3.343, 7.429], [0.516, 4.412, 11.624], [8.412, 9.679, 9.4], [4.766, 3.032, 9.142], [8.294, 2.997, 10.652], [6.731, 1.437, 12.259], [5.295, 6.881, 6.46], [3.732, 6.039, 17.563], [7.694, 0.547, 23.884], [7.366, 9.297, 22.07], [4.461, 5.686, 19.663], [7.062, 0.461, 18.505], [0.673, 7.507, 20.079], [10.135, 0.552, 23.833], [4.838, 9.304, 21.874], [0.21, 9.433, 18.172], [9.14, 9.125, 16.459], [1.004, 4.047, 22.359], [2.444, 4.046, 23.886], [4.885, 7.552, 23.832], [8.84, 5.797, 23.459], [3.655, 4.594, 15.44], [7.694, 4.047, 23.888], [2.117, 2.297, 22.071], [9.956, 2.38, 19.826], [7.116, 4.229, 18.318], [5.934, 0.522, 20.252], [7.23, 0.787, 14.024], [2.905, 9.399, 15.039], [2.444, 0.546, 23.885], [0.664, 0.534, 20.285], [6.219, 8.075, 20.108], [3.366, 0.523, 20.12], [7.366, 2.298, 22.072], [3.589, 5.796, 23.46], [3.59, 9.296, 23.459], [6.254, 4.049, 22.36], [0.366, 3.615, 15.462], [10.015, 5.693, 19.734], [9.67, 9.227, 19.852], [2.116, 9.297, 22.071], [8.359, 7.244, 15.799], [5.891, 4.027, 20.172], [3.355, 1.776, 17.994], [0.671, 4.0, 20.262], [10.448, 0.048, 15.564], [3.465, 3.988, 19.354], [8.699, 0.594, 19.756], [6.284, 6.129, 18.821], [4.593, 2.298, 19.704], [1.003, 0.547, 22.36], [8.84, 2.298, 23.461], [10.135, 4.052, 23.829], [10.089, 2.304, 21.875], [7.71, 9.497, 14.947], [7.695, 7.547, 23.885], [1.004, 7.547, 22.357], [8.84, 9.297, 23.46], [2.444, 7.546, 23.883], [10.088, 9.306, 21.873], [10.088, 5.806, 21.874], [4.527, 9.331, 19.692], [7.295, 6.057, 13.263], [5.472, 9.906, 17.918], [9.689, 2.08, 16.181], [2.116, 5.796, 22.071], [1.882, 0.502, 18.693], [6.254, 7.547, 22.359], [8.624, 3.59, 17.016], [6.253, 0.547, 22.359], [8.529, 6.079, 18.255], [7.367, 5.796, 22.073], [10.135, 7.552, 23.83], [2.945, 9.464, 18.032], [3.589, 2.296, 23.461], [4.839, 2.303, 21.877], [4.884, 4.051, 23.832], [4.885, 0.549, 23.831], [4.838, 5.806, 21.875], [5.271, 6.909, 15.484], [5.519, 1.274, 14.836], [6.086, 8.797, 13.044], [0.101, 2.73, 12.833], [4.028, 2.873, 13.936], [6.226, 2.282, 18.329], [2.809, 1.967, 15.507], [8.654, 7.395, 20.266], [6.877, 7.58, 14.481], [5.886, 4.63, 16.786], [8.707, 2.074, 14.424], [9.671, 5.535, 16.339], [4.041, 0.282, 16.212], [0.507, 2.04, 18.008], [1.074, 9.162, 14.607], [1.906, 7.514, 18.112], [8.384, 0.606, 16.969], [8.029, 8.754, 18.305], [8.681, 3.904, 19.724], [2.345, 3.531, 16.959], [3.538, 7.495, 19.775]]}, "structure_after_r2SCAN": {"cell_angstrom": [10.5, 10.5, 29.0], "elements": "O Si O Si O O O Si Si Si Si O O O O O O O Si O O O O O O O O Si Si O O O Si Si Si Si O O O O O Si O Si Si O O Si O O O Si Si Si O O Si O O O O O O O O O O Si Si O O Si O O O Hf Hf O O O O Hf Hf O O Hf O O O Hf Hf O Hf O O O O O O Hf Hf Hf O Hf Hf O O O O O O O O O Hf Hf Hf O O O O Hf Hf O O O Hf O O Hf O Hf Hf O Hf O O O O Hf O O O O O O O Dy Dy O O O Sn O O Dy Dy O Sn Dy O O O Dy O", "tags": "000111001000100001110011001000101100001100001110000111111100111110111110122111221122221221111121112222111211111111122221222222111121212122122222111111111111111111111", "positions_angstrom": [[5.39, 8.342, 5.746], [2.246, 3.444, 5.83], [2.34, 6.485, 7.814], [2.723, 9.424, 10.991], [8.984, 5.45, 10.36], [0.16, 7.63, 15.782], [1.194, 2.421, 5.112], [0.856, 8.887, 6.328], [7.824, 4.416, 9.992], [4.861, 2.137, 6.444], [2.404, 6.354, 6.185], [0.125, 1.775, 7.437], [9.7, 9.299, 10.301], [1.341, 10.381, 5.891], [5.27, 7.155, 8.062], [6.27, 3.005, 6.456], [5.158, 4.375, 8.305], [3.712, 3.053, 10.296], [2.712, 1.841, 10.731], [0.277, 5.284, 17.648], [3.773, 2.955, 5.537], [7.704, 4.504, 8.34], [9.926, 8.814, 12.964], [4.924, 6.516, 12.092], [3.962, 6.274, 5.816], [1.108, 8.76, 7.926], [2.546, 8.3, 9.853], [6.443, 4.4, 7.309], [5.823, 9.786, 6.36], [7.312, 9.922, 5.771], [7.624, 0.28, 10.199], [1.628, 7.661, 5.59], [4.289, 5.402, 15.974], [7.162, 1.717, 10.732], [0.986, 2.712, 8.417], [5.941, 8.342, 8.917], [6.418, 5.698, 6.317], [5.719, 9.681, 7.988], [3.384, 0.361, 10.587], [1.344, 9.778, 11.715], [4.353, 1.982, 7.996], [0.433, 1.247, 5.934], [5.031, 0.62, 5.886], [8.786, 10.09, 6.324], [10.235, 9.865, 11.728], [5.299, 8.517, 10.358], [3.583, 8.782, 12.192], [1.553, 7.498, 8.828], [9.752, 8.802, 6.06], [9.444, 0.815, 5.472], [1.853, 4.984, 5.495], [5.989, 5.277, 12.276], [0.048, 5.083, 10.215], [4.995, 8.098, 11.875], [9.858, 0.862, 12.089], [2.276, 2.171, 12.265], [7.01, 7.042, 18.839], [6.153, 2.373, 9.681], [0.121, 3.906, 9.065], [8.699, 10.322, 7.939], [7.554, 8.292, 9.155], [6.505, 4.954, 10.759], [5.302, 4.034, 12.952], [0.662, 6.513, 9.721], [1.49, 1.839, 9.678], [2.088, 3.343, 7.429], [0.557, 4.48, 11.609], [8.421, 9.661, 9.375], [4.81, 3.016, 9.123], [8.264, 2.956, 10.717], [6.438, 1.356, 12.109], [5.295, 6.881, 6.46], [3.352, 5.85, 17.287], [7.226, 0.268, 23.571], [6.898, 9.018, 21.758], [4.057, 5.456, 19.343], [6.64, 0.178, 18.22], [0.222, 7.208, 19.757], [9.667, 0.272, 23.52], [4.37, 9.024, 21.562], [-0.212, 9.164, 17.933], [8.875, 8.931, 16.292], [0.536, 3.767, 22.047], [1.975, 3.766, 23.573], [4.416, 7.272, 23.52], [8.372, 5.518, 23.147], [3.205, 4.48, 15.154], [7.226, 3.767, 23.575], [1.649, 2.017, 21.759], [9.501, 2.089, 19.513], [6.704, 3.937, 17.96], [5.482, 0.256, 19.941], [6.736, 0.396, 13.802], [2.6, 9.196, 14.782], [1.976, 0.266, 23.573], [0.21, 0.264, 19.983], [5.757, 7.758, 19.791], [2.916, 0.262, 19.84], [6.898, 2.019, 21.76], [3.121, 5.517, 23.148], [3.122, 9.016, 23.146], [5.786, 3.769, 22.048], [-0.054, 3.365, 15.066], [9.596, 5.41, 19.418], [9.197, 8.944, 19.583], [1.648, 9.018, 21.758], [8.175, 7.071, 15.607], [5.443, 3.753, 19.858], [2.939, 1.532, 17.734], [0.211, 3.714, 19.959], [10.17, -0.158, 15.4], [3.049, 3.764, 18.999], [8.229, 0.296, 19.541], [5.893, 5.833, 18.482], [4.174, 2.045, 19.396], [0.535, 0.268, 22.047], [8.372, 2.018, 23.148], [9.667, 3.773, 23.517], [9.621, 2.025, 21.563], [7.215, 9.292, 15.048], [7.227, 7.267, 23.572], [0.536, 7.268, 22.045], [8.371, 9.017, 23.147], [1.976, 7.266, 23.571], [9.62, 9.027, 21.561], [9.62, 5.526, 21.561], [4.069, 9.064, 19.382], [7.171, 5.916, 13.228], [5.046, 9.635, 17.635], [9.281, 1.81, 15.867], [1.648, 5.516, 21.758], [1.451, 0.258, 18.418], [5.786, 7.268, 22.047], [8.22, 3.373, 16.669], [5.785, 0.267, 22.046], [8.146, 5.819, 17.949], [6.899, 5.517, 21.761], [9.667, 7.273, 23.518], [2.512, 9.219, 17.755], [3.121, 2.017, 23.149], [4.371, 2.023, 21.564], [4.416, 3.772, 23.52], [4.417, 0.269, 23.519], [4.37, 5.526, 21.563], [4.958, 6.72, 15.281], [5.112, 1.028, 14.631], [6.085, 8.737, 12.916], [0.15, 2.742, 12.748], [3.852, 2.763, 13.82], [5.811, 2.003, 18.009], [2.46, 1.834, 15.268], [8.197, 7.093, 19.997], [6.621, 7.403, 14.423], [5.431, 4.338, 16.446], [8.202, 1.607, 14.272], [9.322, 5.255, 16.026], [3.632, 0.097, 15.987], [0.127, 1.825, 17.739], [0.774, 8.969, 14.398], [1.476, 7.257, 17.804], [8.122, 0.408, 16.86], [7.602, 8.492, 18.055], [8.232, 3.605, 19.378], [1.947, 3.337, 16.75], [3.086, 7.234, 19.49]]}, "notes_on_the_results": {"known_limit": "Where our DFT code holds a lanthanide's 4f shell in the core, it uses pslibrary's PAW files with an added f projector. That projector was set by agreement with VASP, so a repeat in VASP isn't wholly independent. "}, "run_times": ["melt and quench of 2 cells with the learned potential PET-MAD, 64 runs (165 atoms): 2,145 to 5,283 s each on 4 vCPUs (AMD EPYC, Intel Xeon).", "r²SCAN relaxation in our DFT code, 126 runs (165 atoms): 118 to 1,327 s each on 16 vCPUs (AMD EPYC, Intel Xeon).", "HSE06 single point in our DFT code, 4 runs (165 atoms): 868 to 1,175 s each on 16 vCPUs (AMD EPYC, Intel Xeon)."]}